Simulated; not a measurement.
{"material": "amorphous Sn₁₅Te₇₈Se₇", "nominal_atomic_percent": {"Se": 7.0, "Sn": 15.0, "Te": 78.0}, "how_its_cells_were_made": "A learned potential (a NEP) cooled 6 melts of about 100 atoms (starting temperature 1200 K) at 0.7 K/ps, under 0.3 GPa, and another, PET-MAD, annealed them. VASP, in r²SCAN+rVV10 without spin, then relaxed each glass's atoms and volume at 0 K. The melts were cooled under a load, which was chosen to bring six trial glasses near their measured densities. So fast a quench leaves more disorder than a real glass has, and the composition may really crystallise or unmix.", "cells": 6, "density": {"method": "The volume that VASP's r²SCAN+rVV10 gave after the learned potential's quench.", "known_error": "It was about 4% under the measured density in 32 chalcogenide glasses and films.", "g_per_cm3": 5.8}, "thermal_conductivity": {"method": "Calculated by the harmonic theory of Allen and Feldman, in r²SCAN+rVV10 without spin, by our plane-wave PAW DFT code. That relaxed each cell's atoms again at its volume, to 0.003 eV/Å, and found its force constants by perturbation theory, at 300 eV and Γ. They were interpolated to 4×4×4 wavevectors. The long-ranged forces of the Born charges are left out in every cell, where the filled and empty levels at that k-point, which may be a defect's, lie within 0.5 eV, and the levels there are smeared by 0.05 eV. A mode's diffusivity sums its couplings to the others by the heat flux, and we gave that sum's delta function a Gaussian's standard deviation of 0.25 to 0.27 meV, which is four spacings of the lower half of the modes. The modes have Bose–Einstein statistics, and the structure is frozen at every temperature. Anharmonicity, the long free paths of sound waves, any electrons' heat and a film's interfaces are left out.", "known_error": "It usually reads low, and it failed its check on changes. For about 35 chalcogenide glasses and films at room temperature, it gave a median of about 0.75 of the measured value, and 0.6 to 1.15 for eight in ten. Most bulk selenides read about 0.7, as did Ge₂Sb₂Te₅, the best-measured film, while one laboratory's films and two Te-rich glasses mostly read high. It followed the changes among bulk Ge–Ga–Se glasses, but among like tellurides it did worse than assuming none. Other temperatures are unchecked, and many such glasses soften or crystallise below 600 K.", "numerical_tests": "In tests on about ten chalcogenide cells, another k-point moved the value at 300 K by up to 4%, and the recommended 500 eV by about 1% at most. Leaving out the Born charges' forces lowered it by 2 to 6%. VASP's force constants, with our own sum, gave 7% more in one cell. Twice the atoms moved GeSe₂'s by −1 ± 3%.", "cautions": ["Some of these results are doubtful; see the notes after them."], "at_300_k_w_per_m_k": 0.144, "its_standard_error_over_the_cells": 0.004, "by_cell_at_300_k_w_per_m_k": {"1": 0.143, "2": 0.132, "3": 0.138, "4": 0.151, "5": 0.142, "6": 0.157}, "thermal_diffusivity_at_300_k_mm2_per_s": 0.125, "by_temperature_w_per_m_k": {"100 K": 0.136, "150 K": 0.141, "200 K": 0.142, "250 K": 0.143, "300 K": 0.144, "400 K": 0.144, "500 K": 0.145, "600 K": 0.145}, "notes_on_the_results": {"cautions": ["In cells 2, 3 and 5, some interpolated modes away from Γ are imaginary, and are left out."]}}, "minimum_thermal_conductivity": {"method": "Cahill and Pohl's formula, for comparison, with the speeds of sound from Voigt's averages of VASP's r²SCAN+rVV10 elastic constants. For those a learned potential proposed how the ions follow a strain.", "known_error": "It reads high. For about 35 chalcogenides, the value at 300 K was a median 1.3 times the measured one, and 1.1 to 2.1 for eight in ten. Such cells' Young's moduli average about 14% under the measured ones, so the speeds are probably a little low.", "longitudinal_and_transverse_speeds_km_per_s": [2.22, 1.19], "at_300_k_w_per_m_k": 0.24, "at_high_temperature_w_per_m_k": 0.24}, "thermodynamics": {"method": "Our harmonic sums over the same r²SCAN+rVV10 modes of our DFT code, at constant volume.", "known_error": "They weren't checked against measurements. They leave out anharmonicity, expansion, the glass transition and the configurational entropy.", "heat_capacity_j_per_g_k": {"100 K": 0.173, "150 K": 0.188, "200 K": 0.194, "250 K": 0.197, "300 K": 0.199, "400 K": 0.201, "500 K": 0.201, "600 K": 0.202}, "vibrational_entropy_at_300_k_j_per_k_and_mole_of_atoms": 51.3, "zero_point_energy_mev_per_atom": 16.4}, "vibrations": {"method": "Our sums over the same harmonic r²SCAN+rVV10 modes and Allen–Feldman diffusivities of our DFT code, with the cells pooled. A participation ratio is 1 where all atoms share a mode's energy equally.", "known_error": "They weren't checked against measurements. In four cells of various glasses, VASP's wavenumbers agreed within about 5 cm⁻¹ (root mean square). So small a cell describes the lowest band poorly, and overstates a localised mode's participation ratio.", "columns": ["per cent of the modes", "their mean diffusivity in mm²/s", "per cent of the conductivity at 300 K", "their mean participation ratio at Γ"], "by_wavenumber_per_cm": {"0 to 20": [4.0, 0.446, 14.6, 0.41], "20 to 40": [14.1, 0.247, 28.5, 0.5], "40 to 60": [17.4, 0.17, 24.1, 0.5], "60 to 80": [15.5, 0.123, 15.4, 0.42], "80 to 100": [11.0, 0.073, 6.5, 0.28], "100 to 120": [9.1, 0.056, 4.1, 0.23], "120 to 140": [9.8, 0.047, 3.6, 0.24], "140 to 160": [9.3, 0.031, 2.3, 0.18], "160 to 180": [7.1, 0.015, 0.8, 0.1], "180 to 200": [1.7, 0.002, 0.0, 0.03], "200 to 220": [0.7, 0.001, 0.0, 0.03], "220 to 240": [0.2, 0.0, 0.0, 0.02]}}, "run_times": ["r²SCAN+rVV10 relaxation, perturbation theory and Allen–Feldman sums in our DFT code, 6 runs (100 atoms): 3,242 to 3,715 s each on 16 vCPUs (AMD EPYC)."]}